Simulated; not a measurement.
{"formula": "Sr3TaO6", "space_group": "C2/m", "property": "electric field gradients and quadrupole couplings", "method": {"name": "r²SCAN", "program": "dft", "known_error": "In our tests on 74 crystals, none a known magnet or with a U, 83 quadrupole couplings lay typically 10% from the measured ones, but small ones can be far off, and in four salts with nearly degenerate d orbitals Fe's Mössbauer splittings were mostly 1.6 to 3 times too large."}, "notes": ["The gradients are for atoms at rest. Vzz is the tensor's principal value of largest size. A coupling is the size of eQVzz/h, for the isotope's tabulated quadrupole moment Q (Stone, IAEA, INDC(NDS)-0833, 2021). A site's number counts its element's sites in the structure's order.", "Spin–orbit coupling is left out, which can move the gradients at and beside Ta. In our tests it moved some heavy elements' by next to nothing, and Bi's in Bi₂Se₃ by over half.", "The gradients are those of the magnetic state, whose order, uneven filling of the orbitals or slight distortion can give a site a gradient or an asymmetry that the structure's symmetry forbids. Where it makes a site's atoms differ, the largest is given. An NQR line leaves out the hyperfine field of that order, which would split it.", "The remaining notes are on the crystal's structure and ground state.", "r²SCAN can give a metal moments that are too large, or that the real one lacks, and can choose the wrong order."], "caution": "Some of these results are doubtful; see the notes after them.", "structure": {"cell": {"a": 10.259, "b": 6.016, "c": 6.008, "beta": 123.45}, "sites": [["Sr", "2a", 0, 0, 0], ["Sr", "4i", 0.245, 0, 0.7157], ["Ta", "2d", 0, 0.5, 0.5], ["O", "4i", 0.2853, 0, 0.1649], ["O", "8j", 0.0692, 0.2694, 0.3501]], "relaxed_in": "r²SCAN", "starting_structure": "a calculated one from the Alexandria database"}, "values": {"sites": {"Sr1": {"Vzz_1e21_V_per_m2": -5.86, "asymmetry": 0.48, "isotope": "87Sr", "quadrupole_coupling_size_MHz": 43.2, "highest_NQR_line_MHz": 7.06}, "Sr2": {"Vzz_1e21_V_per_m2": -4.88, "asymmetry": 0.69, "isotope": "87Sr", "quadrupole_coupling_size_MHz": 36.0, "highest_NQR_line_MHz": 5.77}, "Ta": {"Vzz_1e21_V_per_m2": 7.09, "asymmetry": 0.98, "isotope": "181Ta", "quadrupole_coupling_size_MHz": 543, "highest_NQR_line_MHz": 105}, "O1": {"Vzz_1e21_V_per_m2": 7.43, "asymmetry": 0.06, "Vzz_axis": "along b", "isotope": "17O", "quadrupole_coupling_size_MHz": 4.6, "highest_NQR_line_MHz": 1.38}, "O2": {"Vzz_1e21_V_per_m2": 3.3, "asymmetry": 0.41, "Vzz_axis": "at 89° to its shortest bond (to Ta)", "isotope": "17O", "quadrupole_coupling_size_MHz": 2.05, "highest_NQR_line_MHz": 0.595}}}, "ground_state": {"method": "r²SCAN", "program": "dft", "energy_above_hull_meV_per_atom": 104, "magnetic_order": "ferromagnetic"}, "notes_on_the_results": {"notes": ["By Löwdin's projections, O1's p orbital along the axis of Vzz holds 1.50 electrons, and the two across it 1.69 each on average; O2's p orbital along the axis of Vzz holds 1.59 electrons, and the two across it 1.68 each on average. These counts move charge from anions to cations, so they compare only between sites with like neighbours, and to about 0.03 electron. In our tests an imbalance of under 0.2 electron followed the gradient poorly.", "At Sr1, Sr2 and Ta, a coarser mesh of k-points may change the gradient by up to a quarter, or by 0.04 × 10²¹ V/m² where it is small.", "Where the asymmetry is near 1, Vzz's sign and axis say little.", "The remaining notes are on the crystal's structure and ground state.", "The crystal's carriers and moments are those of holes in its anions' p bands. A functional without exact exchange spreads such holes too far, and so can a hybrid on the same symmetric structure. A real crystal would probably trap them, on single anions or in bonds between two, and not be a magnetic metal."]}, "run_times": {"this_property": ["r²SCAN single point with electric field gradients, 2 runs (10 atoms, spin-polarised): 40 s (11×11×11 k-mesh) and 2.6 min (14×14×14 k-mesh) on 16 vCPUs (AMD EPYC).", "r²SCAN single point (10 atoms, 576 k-points, spin-polarised): 45 s on 16 vCPUs (AMD EPYC).", "Together these used 65 vCPU-minutes."]}}